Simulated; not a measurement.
{"formula": "La3MoO7", "space_group": "Pmn2_1", "property": "effective masses", "method": {"name": "r²SCAN+U without spin–orbit coupling or phonons, as the bare bands' conductivity masses, averaged over each edge's carriers at 300 K", "program": "The DFT code and BoltzTraP2 26.3.1"}, "notes": ["A carrier's mass is the harmonic mean over directions.", "The distance to the next band is the least at one k-point, among the states within 0.1 eV of the edge.", "A density-of-states mass is that of one band with both spins which would hold as many carriers.", "The moments are held in their order, which a real crystal may have lost at 300 K. Another order, even of nearly the same energy, can halve or double a heavy mass.", "These masses can depend strongly on the U, and with the same U two codes differed by a quarter in one of our tests. Real carriers in such a crystal may hop as small polarons, which are left out.", "The remaining notes are on the crystal's structure and ground state.", "The gap in r²SCAN+U may be too narrow, but a U on Mo or W can also open a gap in a crystal that is really a metal.", "r²SCAN+U can choose the wrong magnetic order, or give one to a crystal that really has none.", "A U can give moments to a compound with one d electron that really has none, as it does the metal SrVO₃, and VO₂, whose ions really pair.", "With a U, an order of the d orbitals can distort a crystal far more than it really does."], "caution": "Some of these results are doubtful; see the notes after them.", "values": {"electron_mass_mₑ": 5.2, "electron_masses_by_direction_mₑ": {"along b": 2.1, "along c": 20, "along a": 22}, "electron_density_of_states_mass_mₑ": 5.1, "effective_density_of_conduction_states_at_300_K_per_cm3": 2.9e+20, "conduction_bottom_at": "Γ", "distance_to_the_next_conduction_band_of_its_spin_eV": 0.0, "distance_to_the_conduction_bottom_of_the_other_spin_eV": 0.43, "hole_mass_mₑ": 4.7, "hole_masses_by_direction_mₑ": {"along a": 3.0, "along c": 5.8, "along b": 7.5}, "hole_density_of_states_mass_mₑ": 2.5, "effective_density_of_valence_states_at_300_K_per_cm3": 9.9e+19, "valence_top_at": "Γ", "distance_to_the_next_valence_band_of_its_spin_eV": 0.0, "distance_to_the_valence_top_of_the_other_spin_eV": 1.56}, "structure": {"cell": {"a": 11.149, "b": 7.716, "c": 7.625}, "sites": [["La", "2a", 0, 0.2414, 0], ["La", "2a", 0, 0.7419, 0.0624], ["La", "4b", 0.2216, 0.499, 0.7301], ["La", "4b", 0.2244, 0.9982, 0.3407], ["Mo", "2a", 0, 0.2534, 0.5319], ["Mo", "2a", 0, 0.7527, 0.5367], ["O", "2a", 0, 0.0043, 0.4631], ["O", "2a", 0, 0.5037, 0.6081], ["O", "4b", 0.12, 0.7139, 0.344], ["O", "4b", 0.1214, 0.2148, 0.7324], ["O", "4b", 0.1259, 0.7906, 0.7065], ["O", "4b", 0.1311, 0.4956, 0.0109], ["O", "4b", 0.1316, 0.9974, 0.0641], ["O", "4b", 0.1336, 0.2922, 0.3842]], "relaxed_in": "r²SCAN+U (U = 2.7 eV on Mo)", "starting_structure": "a calculated one from the Materials Project"}, "ground_state": {"method": "r²SCAN+U", "program": "dft", "energy_above_hull_meV_per_atom": 6, "magnetic_order": "ferromagnetic", "kind_of_order_is_decided_in_this_method": false}, "notes_on_the_results": {"notes": ["A check of the slopes at some points suggests that the interpolation makes the electrons about 8% too heavy.", "The remaining notes are on the crystal's structure and ground state.", "The crystal's relaxation began in space group Pnma with 44 atoms in the primitive cell, and didn't keep that symmetry.", "The crystal lies 6 meV per atom above another structure of this formula, one from the Materials Project in space group P2_12_12_1.", "The magnetic order is undecided, since the lowest states are too close to rank with confidence.", "The gap depends on the order: in r²SCAN+U and on the same k-points, another state, with opposed spins and no net moment, has a gap that is 0.10 eV wider."], "on_the_method": {"known_error": "We have no test on magnets or on bands as narrow as its electrons' and holes', whose masses depend strongly on the functional and the U, and whose real carriers often hop as small polarons."}}, "run_times": {"this_property": ["r²SCAN+U single point with band energies, 4 runs (44 atoms, 72 k-points, spin-polarised): from 3.9 min (bands at 1 k-point) to 15 min (bands at 149 k-points) on 16 vCPUs, summing to 30 min.", "r²SCAN+U single point with band energies, 5 runs (44 atoms, 72 k-points, spin-polarised): from 7.3 min to 14 min (both of those: bands at 160 k-points) on 32 vCPUs, summing to 49 min.", "BoltzTraP2, band interpolation and Boltzmann transport (44 atoms, 15 bands, 310 irreducible k-points): 13 s on 4 vCPUs (AMD EPYC).", "Together these used 34 vCPU-hours."]}}